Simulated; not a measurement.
{"formula": "NaCaAlSi2O7", "space_group": "P2_1", "property": "electric field gradients and quadrupole couplings", "method": {"name": "r²SCAN", "program": "dft", "known_error": "In our tests on 74 crystals, 83 quadrupole couplings of various elements lay typically 10% from the measured ones, and within 25% four times in five, though small ones can be far off."}, "notes": ["The gradients are for atoms at rest. Vzz is the tensor's principal value of largest size. A coupling is the size of eQVzz/h, for the isotope's tabulated quadrupole moment Q (Stone, IAEA, INDC(NDS)-0833, 2021). A site's number counts its element's sites in the structure's order.", "The remaining notes are on the crystal's structure and ground state.", "The gap in r²SCAN is typically 20 to 30% too narrow, by our tests."], "caution": "Some of these results are doubtful; see the notes after them.", "structure": {"cell": {"a": 5.047, "b": 7.615, "c": 7.637, "beta": 91.11}, "sites": [["Na", "2a", 0.0113, 0, 0.4289], ["Ca", "2a", 0.0111, 0.3161, 0.0951], ["Al", "2a", 0.4993, 0.1609, 0.7546], ["Si", "2a", 0.4572, 0.8024, 0.6104], ["Si", "2a", 0.4473, 0.518, 0.8944], ["O", "2a", 0.2392, 0.0188, 0.0854], ["O", "2a", 0.2292, 0.3072, 0.3723], ["O", "2a", 0.2929, 0.5847, 0.0715], ["O", "2a", 0.3112, 0.982, 0.6785], ["O", "2a", 0.3105, 0.3286, 0.8505], ["O", "2a", 0.3316, 0.7558, 0.4186], ["O", "2a", 0.3279, 0.6521, 0.7427]], "relaxed_in": "r²SCAN", "starting_structure": "a calculated one from the Materials Project"}, "values": {"sites": {"Na": {"Vzz_1e21_V_per_m2": -0.75, "asymmetry": 0.67, "isotope": "23Na", "quadrupole_coupling_size_MHz": 1.89, "highest_NQR_line_MHz": 1.01}, "Ca": {"Vzz_1e21_V_per_m2": -2.56, "asymmetry": 0.05, "isotope": "43Ca", "quadrupole_coupling_size_MHz": 2.52, "highest_NQR_line_MHz": 0.54}, "Al": {"Vzz_1e21_V_per_m2": 1.83, "asymmetry": 0.04, "Vzz_axis": "at 67° to its shortest bond (to O)", "isotope": "27Al", "quadrupole_coupling_size_MHz": 6.47, "highest_NQR_line_MHz": 1.94}, "Si1": {"Vzz_1e21_V_per_m2": -3.42, "asymmetry": 0.95}, "Si2": {"Vzz_1e21_V_per_m2": -3.32, "asymmetry": 0.45}, "O1": {"Vzz_1e21_V_per_m2": 3.98, "asymmetry": 0.36, "isotope": "17O", "quadrupole_coupling_size_MHz": 2.46, "highest_NQR_line_MHz": 0.722}, "O2": {"Vzz_1e21_V_per_m2": 3.73, "asymmetry": 0.1, "isotope": "17O", "quadrupole_coupling_size_MHz": 2.31, "highest_NQR_line_MHz": 0.692}, "O3": {"Vzz_1e21_V_per_m2": 4.71, "asymmetry": 0.42, "isotope": "17O", "quadrupole_coupling_size_MHz": 2.91, "highest_NQR_line_MHz": 0.847}, "O4": {"Vzz_1e21_V_per_m2": 5.15, "asymmetry": 0.44, "isotope": "17O", "quadrupole_coupling_size_MHz": 3.19, "highest_NQR_line_MHz": 0.924}, "O5": {"Vzz_1e21_V_per_m2": 4.93, "asymmetry": 0.57, "isotope": "17O", "quadrupole_coupling_size_MHz": 3.05, "highest_NQR_line_MHz": 0.868}, "O6": {"Vzz_1e21_V_per_m2": 5.54, "asymmetry": 0.35, "isotope": "17O", "quadrupole_coupling_size_MHz": 3.43, "highest_NQR_line_MHz": 1.0}, "O7": {"Vzz_1e21_V_per_m2": 6.81, "asymmetry": 0.34, "isotope": "17O", "quadrupole_coupling_size_MHz": 4.22, "highest_NQR_line_MHz": 1.24}}}, "ground_state": {"method": "r²SCAN", "program": "dft", "energy_above_hull_meV_per_atom": 1, "magnetic_order": "none"}, "notes_on_the_results": {"notes": ["Among the atoms of Al, Vzz lies along 2 different directions.", "By Löwdin's projections, Al's p orbital along the axis of Vzz holds 0.38 electrons, and the two across it 0.40 each on average. These counts move charge from anions to cations, so they compare only between sites with like neighbours, and to about 0.03 electron. In our tests an imbalance of under 0.2 electron followed the gradient poorly.", "Where the asymmetry is near 1, Vzz's sign and axis say little.", "The remaining notes are on the crystal's structure and ground state.", "Learned potentials relaxed some other structures of this formula and put them higher, and DFT didn't calculate them, so one may still be lower."]}, "run_times": {"this_property": ["r²SCAN single point with electric field gradients (24 atoms, 128 k-points): 6 s on 16 vCPUs (AMD EPYC).", "r²SCAN single point (24 atoms, 128 k-points): 27 s on 16 vCPUs (Intel Xeon).", "Together these used 8.8 vCPU-minutes."]}}